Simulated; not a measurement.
{"material": "ScPd₃ on InAlP₂(001)", "family": "metallic compounds on III–V and II–VI semiconductors", "design": {"semiconductor": "InAlP2", "face": "(001)", "contact": "ScPd3"}, "name": "ScPd₃ on InAlP₂(001)", "semiconductor": "InAlP2", "semiconductor_face": "(001)", "contact": "ScPd3", "contact_structure": "relaxed from COD 1523568", "contact_space_group": "Pm-3m", "spin": "none, so any magnetic order is left out", "terminating_element": null, "segregated_element": null, "method": "Periodic cells of alternating semiconductor and contact, each with two interfaces and its own orientation of the contact, which takes the strain. The learned potential PET-MAD chose each cell's endings and arrangement. Our DFT code then relaxed all but the semiconductor's middle in r²SCAN (PAW, 480 eV). A barrier joins r²SCAN's Fermi level to the bulk's HSE06 band edges through the electrostatic potential in that middle, with spin–orbit coupling in the valence edge. It and the interface energy are means of the cell's two interfaces. The interface energy is against the bulk semiconductor and the strained contact, whose strain energy is the learned potential's, at the chemical potentials given, which are in the middle of any range that is left free, and against the pure element for any added atoms. That with no reservoir has each cell at the potentials that favour it least, of those that the two crystals allow with the difference between the two mixed elements held as given. A relaxation has settled once its forces are under 0.12 eV/Å and the next step promises under 0.03 eV, or once they are under 0.35 eV/Å and two steps have gained under 0.03 eV.", "check_against_measurements": {"summary": "This method failed its comparison with measurements on such contacts. Against 47 published barriers of cleanly laid contacts on III–V crystals, nearly all pure metals and two on an antimony-covered face, it was 0.30 eV off (root mean square), and 0.19 eV too low on average. The difference between two contacts on one crystal was 0.22 eV off, which is worse than the 0.17 eV of predicting none, though the difference between two semiconductors under one metal did beat that. These compounds, the ordered alloys and interface energies are unchecked. So these values are this method's, and aren't known to be a real contact's.", "properties": {}}, "notes": ["with one cell, the barrier is that of the arrangement found, and another search could give a different one", "every interface is clean and at 0 K; the search lets the outer 3 to 4 Å of each crystal mix, which for a reactive metal can take up most or all of the contact, as that may be only 11 Å thick", "the search is short and can miss the lowest arrangement, and the barriers have no image lowering or band bending", "the k-mesh is shifted to leave out the zone's centre, so states at a band's very edge aren't sampled; a negative barrier means that the Fermi level lies in the band, and its size is rough", "VASP supplied the band edges' small steps from the k-mesh to the true extrema, and the spin–orbit shift", "the two mixed elements' chemical potentials differ as the energies of formation of InP and AlP do, or as nearly as the contact allows", "InAlP₂ is an ordered crystal, which stands for the alloy with equal parts"], "caution": "Some of these results are doubtful; see the notes after them.", "electron_barrier_eV": 0.72, "hole_barrier_eV": 1.51, "hse06_band_gap_eV": 2.23, "interface_energy_J_per_m2": 0.03, "interface_energy_with_no_reservoir_J_per_m2": 0.8, "values_are": "means over the cells", "cells_without_a_result": 0, "barrier_standard_error_eV": 0.14, "barrier_standard_error_is": "from the 0.14 eV by which such a contact's cells usually scatter", "chemical_potentials_against_the_elements_eV": {"In": -0.36, "Al": -1.1, "P": -0.36, "Sc": -1.77, "Pd": -0.59}, "cells": [{"contact_face": "(100)", "contact_strains_percent": [1.0, 1.0], "area_angstrom2": 64.4, "formula": "Al16In16P36Pd40Sc16", "electron_barrier_eV": 0.72, "hole_barrier_eV": 1.51, "interface_energy_J_per_m2": 0.03, "rough_electron_barriers_at_the_semiconductors_upper_and_lower_faces_from_the_field_in_its_middle_eV": [0.79, 0.65], "k_mesh": [4, 4, 1], "largest_force_eV_per_angstrom": 0.025, "relaxation_settled": true, "thickest_mixed_layer_angstrom": 0.0, "contact_atoms": 56, "contact_atoms_over_3.6_angstrom_from_the_semiconductors": 32, "structure_from_the_learned_potential": {"lattice_angstrom": [[8.024, 0.0, 0.0], [0.0, 8.024, 0.0], [1.997, -2.038, 38.058]], "species": ["Pd", "Pd", "Pd", "Pd", "Pd", "Pd", "Pd", "Pd", "Sc", "Sc", "Sc", "Sc", "Pd", "Pd", "Pd", "Pd", "P", "P", "P", "P", "In", "In", "In", "In", "P", "P", "P", "P", "Al", "Al", "Al", "Al", "P", "P", "P", "P", "In", "In", "In", "In", "P", "P", "P", "P", "Al", "Al", "Al", "Al", "P", "P", "P", "P", "In", "In", "In", "In", "P", "P", "P", "P", "Al", "Al", "Al", "Al", "P", "P", "P", "P", "In", "In", "In", "In", "P", "P", "P", "P", "Al", "Al", "Al", "Al", "P", "P", "P", "P", "Pd", "Pd", "Pd", "Pd", "Sc", "Sc", "Sc", "Sc", "Pd", "Pd", "Pd", "Pd", "Pd", "Pd", "Pd", "Pd", "Sc", "Pd", "Sc", "Pd", "Sc", "Pd", "Sc", "Pd", "Pd", "Pd", "Pd", "Pd", "Pd", "Pd", "Pd", "Pd", "Sc", "Pd", "Sc", "Pd", "Sc", "Pd", "Sc", "Pd"], "cartesian_positions_angstrom": [[4.02, 2.014, -15.049], [0.008, 6.025, -15.049], [4.019, 6.025, -15.048], [0.007, 2.014, -15.048], [2.015, 4.019, -15.036], [6.027, 4.02, -15.036], [2.015, 8.031, -15.036], [6.027, 8.031, -15.036], [2.014, 2.015, -13.23], [2.013, 6.026, -13.23], [6.025, 2.014, -13.23], [6.025, 6.026, -13.23], [4.016, 4.018, -12.954], [8.028, 8.03, -12.954], [4.017, 8.03, -12.954], [8.028, 4.018, -12.954], [2.014, 4.02, -11.48], [6.026, 4.02, -11.48], [2.014, 8.032, -11.48], [6.026, 8.032, -11.48], [2.01, 6.029, -9.835], [2.01, 2.017, -9.835], [6.021, 6.029, -9.835], [6.021, 2.017, -9.835], [0.004, 6.025, -8.293], [4.015, 2.013, -8.293], [4.015, 6.025, -8.293], [0.004, 2.013, -8.293], [4.016, 4.019, -6.988], [4.016, 8.031, -6.987], [8.028, 4.019, -6.988], [0.004, 8.031, -6.987], [6.022, 0.0, -5.705], [6.022, 4.012, -5.705], [2.01, 0.0, -5.705], [2.01, 4.012, -5.705], [6.018, 6.018, -4.14], [6.018, 2.006, -4.14], [2.006, 6.018, -4.14], [2.006, 2.006, -4.14], [0.0, 6.018, -2.588], [0.0, 2.006, -2.588], [4.012, 6.018, -2.588], [4.012, 2.006, -2.588], [0.0, 0.0, -1.294], [8.024, 4.012, -1.294], [4.012, 8.024, -1.294], [4.012, 4.012, -1.294], [6.018, 0.0, 0.0], [6.018, 4.012, 0.0], [2.006, 0.0, 0.0], [2.006, 4.012, 0.0], [6.018, 6.018, 1.552], [6.018, 2.006, 1.552], [2.006, 6.018, 1.552], [2.006, 2.006, 1.552], [0.0, 6.018, 3.104], [0.0, 2.006, 3.104], [4.012, 6.018, 3.104], [4.012, 2.006, 3.104], [0.0, 0.0, 4.398], [8.024, 4.012, 4.398], [4.012, 8.024, 4.398], [4.012, 4.012, 4.398], [6.018, -0.006, 5.698], [6.018, 4.005, 5.698], [2.006, -0.006, 5.698], [2.006, 4.005, 5.698], [2.001, 2.0, 7.244], [6.013, 2.0, 7.244], [2.002, 6.012, 7.244], [6.013, 6.012, 7.244], [4.008, 1.992, 8.807], [8.02, 1.992, 8.807], [8.02, 6.004, 8.808], [4.008, 6.004, 8.808], [8.022, 8.009, 10.09], [4.01, 8.009, 10.09], [8.022, 3.997, 10.09], [4.01, 3.997, 10.09], [6.015, 8.003, 11.494], [2.003, 3.992, 11.494], [6.015, 3.992, 11.494], [2.003, 8.003, 11.494], [6.015, 5.996, 12.993], [6.014, 1.984, 12.993], [2.002, 5.996, 12.993], [2.003, 1.984, 12.993], [8.021, 7.999, 13.285], [4.009, 7.998, 13.285], [4.009, 3.987, 13.285], [8.021, 3.986, 13.285], [6.015, 3.988, 15.088], [2.004, 3.988, 15.088], [2.003, 8.0, 15.088], [6.015, 8.0, 15.088], [4.011, 5.994, 15.094], [4.011, 1.982, 15.094], [8.022, 5.994, 15.094], [8.022, 1.982, 15.094], [8.023, 7.999, 17.114], [2.004, 1.984, 17.069], [8.023, 3.988, 17.114], [2.004, 5.995, 17.069], [4.011, 8.0, 17.114], [6.016, 1.984, 17.069], [4.012, 3.987, 17.114], [6.016, 5.995, 17.069], [8.023, 1.983, 19.053], [2.005, 8.001, 19.054], [8.023, 5.995, 19.053], [2.005, 3.989, 19.054], [4.012, 1.983, 19.053], [6.016, 8.001, 19.054], [4.012, 5.995, 19.053], [6.016, 3.989, 19.054], [8.024, 7.999, 20.992], [2.004, 1.983, 21.037], [8.023, 3.987, 20.992], [2.004, 5.994, 21.037], [4.012, 7.999, 20.992], [6.016, 1.983, 21.037], [4.012, 3.987, 20.992], [6.016, 5.994, 21.037]]}, "structure_relaxed_in_r2scan": {"lattice_angstrom": [[8.024, 0.0, 0.0], [0.0, 8.024, 0.0], [2.001, -2.035, 38.006]], "species": ["Pd", "Pd", "Pd", "Pd", "Pd", "Pd", "Pd", "Pd", "Sc", "Sc", "Sc", "Sc", "Pd", "Pd", "Pd", "Pd", "P", "P", "P", "P", "In", "In", "In", "In", "P", "P", "P", "P", "Al", "Al", "Al", "Al", "P", "P", "P", "P", "In", "In", "In", "In", "P", "P", "P", "P", "Al", "Al", "Al", "Al", "P", "P", "P", "P", "In", "In", "In", "In", "P", "P", "P", "P", "Al", "Al", "Al", "Al", "P", "P", "P", "P", "In", "In", "In", "In", "P", "P", "P", "P", "Al", "Al", "Al", "Al", "P", "P", "P", "P", "Pd", "Pd", "Pd", "Pd", "Sc", "Sc", "Sc", "Sc", "Pd", "Pd", "Pd", "Pd", "Pd", "Pd", "Pd", "Pd", "Sc", "Pd", "Sc", "Pd", "Sc", "Pd", "Sc", "Pd", "Pd", "Pd", "Pd", "Pd", "Pd", "Pd", "Pd", "Pd", "Sc", "Pd", "Sc", "Pd", "Sc", "Pd", "Sc", "Pd"], "cartesian_positions_angstrom": [[4.016, 2.013, -15.042], [0.004, 6.025, -15.042], [4.016, 6.025, -15.042], [0.004, 2.013, -15.042], [2.01, 4.019, -15.022], [6.022, 4.019, -15.022], [2.01, 8.031, -15.022], [6.022, 8.031, -15.022], [2.01, 2.013, -13.248], [2.01, 6.025, -13.248], [6.022, 2.013, -13.248], [6.022, 6.025, -13.248], [4.016, 4.019, -12.974], [8.028, 8.03, -12.974], [4.016, 8.03, -12.974], [8.028, 4.019, -12.974], [2.01, 4.019, -11.47], [6.022, 4.019, -11.47], [2.01, 8.03, -11.47], [6.022, 8.03, -11.47], [2.009, 6.024, -9.852], [2.009, 2.013, -9.852], [6.02, 6.024, -9.852], [6.02, 2.013, -9.852], [0.002, 6.021, -8.3], [4.014, 2.01, -8.3], [4.014, 6.021, -8.3], [0.002, 2.01, -8.3], [4.014, 4.015, -6.998], [4.014, 8.027, -6.998], [8.026, 4.015, -6.998], [0.002, 8.027, -6.998], [6.02, 0.001, -5.694], [6.02, 4.013, -5.694], [2.008, 0.001, -5.694], [2.008, 4.013, -5.694], [6.018, 6.018, -4.14], [6.018, 2.006, -4.14], [2.006, 6.018, -4.14], [2.006, 2.006, -4.14], [0.0, 6.018, -2.588], [0.0, 2.006, -2.588], [4.012, 6.018, -2.588], [4.012, 2.006, -2.588], [0.0, 0.0, -1.294], [8.024, 4.012, -1.294], [4.012, 8.024, -1.294], [4.012, 4.012, -1.294], [6.018, 0.0, 0.0], [6.018, 4.012, 0.0], [2.006, 0.0, 0.0], [2.006, 4.012, 0.0], [6.018, 6.018, 1.552], [6.018, 2.006, 1.552], [2.006, 6.018, 1.552], [2.006, 2.006, 1.552], [0.0, 6.018, 3.104], [0.0, 2.006, 3.104], [4.012, 6.018, 3.104], [4.012, 2.006, 3.104], [0.0, 0.0, 4.398], [8.024, 4.012, 4.398], [4.012, 8.024, 4.398], [4.012, 4.012, 4.398], [6.018, -0.005, 5.703], [6.018, 4.007, 5.703], [2.006, -0.005, 5.703], [2.006, 4.007, 5.703], [2.004, 2.0, 7.262], [6.016, 2.0, 7.262], [2.005, 6.012, 7.262], [6.016, 6.012, 7.262], [4.01, 1.995, 8.818], [8.022, 1.995, 8.818], [8.022, 6.007, 8.818], [4.01, 6.007, 8.818], [8.023, 8.012, 10.109], [4.011, 8.012, 10.109], [8.023, 4.0, 10.109], [4.011, 4.0, 10.109], [6.017, 8.007, 11.488], [2.005, 3.996, 11.488], [6.017, 3.996, 11.488], [2.005, 8.007, 11.488], [6.016, 5.999, 13.014], [6.016, 1.987, 13.014], [2.005, 5.999, 13.014], [2.005, 1.987, 13.014], [8.023, 8.003, 13.308], [4.011, 8.003, 13.308], [4.011, 3.992, 13.308], [8.023, 3.991, 13.308], [6.017, 3.991, 15.078], [2.005, 3.991, 15.078], [2.005, 8.003, 15.078], [6.017, 8.003, 15.078], [4.011, 5.997, 15.096], [4.011, 1.985, 15.096], [8.023, 5.997, 15.096], [8.023, 1.985, 15.096], [8.023, 8.002, 17.124], [2.005, 1.984, 17.046], [8.023, 3.99, 17.124], [2.005, 5.996, 17.046], [4.011, 8.002, 17.124], [6.017, 1.984, 17.046], [4.011, 3.99, 17.124], [6.017, 5.996, 17.046], [8.023, 1.984, 19.037], [2.005, 8.002, 19.03], [8.023, 5.996, 19.037], [2.005, 3.99, 19.03], [4.011, 1.984, 19.037], [6.017, 8.002, 19.03], [4.011, 5.996, 19.037], [6.017, 3.99, 19.03], [8.023, 8.001, 20.942], [2.005, 1.984, 21.02], [8.023, 3.99, 20.942], [2.005, 5.996, 21.02], [4.011, 8.001, 20.942], [6.017, 1.984, 21.02], [4.011, 3.99, 20.942], [6.017, 5.996, 21.02]]}}], "notes_on_the_results": {"notes": ["in cell 1 the two interfaces together are rich in the semiconductor's anions, as the search could choose among a face's endings and add atoms; a real contact with fewer to draw on could have another barrier", "the search could add or remove atoms at the chemical potentials given, as if from a reservoir, and the interface energy includes what that gained; had the two crystals been their only source, with pure elements left over or the alloy's proportions shifted, the same cells would give 0.80 J/m², or less if those elements reacted in turn", "along (001) this ordered alloy is a stack of pure planes, and the search tried only three of each face's four endings, so which parent compound's layer meets the contact, and a surplus of up to a plane, may come from that limit or from only a slight preference"]}, "run_times": ["structure search with the learned potential PET-MAD, 3 runs (124 to 155 atoms): 470 to 929 s each on 16 vCPUs (AMD EPYC, Intel Xeon).", "r²SCAN relaxation in our DFT code (124 atoms): 110 s on 16 vCPUs (AMD EPYC).", "r²SCAN single point in our DFT code (124 atoms): 399 s on 16 vCPUs (AMD EPYC)."]}